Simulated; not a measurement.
{"formula": "BaLa2H8", "space_group": "Immm", "property": "electric field gradients and quadrupole couplings", "method": {"name": "r²SCAN", "program": "dft", "known_error": "In our tests on 74 crystals, 83 quadrupole couplings of various elements lay typically 10% from the measured ones, and within 25% four times in five, though small ones can be far off."}, "notes": ["The gradients are for atoms at rest. Vzz is the tensor's principal value of largest size. A coupling is the size of eQVzz/h, for the isotope's tabulated quadrupole moment Q (Stone, IAEA, INDC(NDS)-0833, 2021). A site's number counts its element's sites in the structure's order.", "Our tests had no ²H.", "The remaining notes are on the crystal's structure and ground state.", "The gap in r²SCAN is typically 20 to 30% too narrow, by our tests."], "caution": "Some of these results are doubtful; see the notes after them.", "structure": {"cell": {"a": 4.014, "b": 5.908, "c": 12.131}, "sites": [["Ba", "2a", 0, 0, 0], ["La", "4i", 0, 0, 0.3192], ["H", "4h", 0, 0.1957, 0.5], ["H", "4j", 0.5, 0, 0.1769], ["H", "8l", 0, 0.2806, 0.1647]], "relaxed_in": "r²SCAN", "starting_structure": "a calculated one from the Alexandria database"}, "values": {"sites": {"Ba": {"Vzz_1e21_V_per_m2": -4.37, "asymmetry": 0.82, "isotope": "137Ba", "quadrupole_coupling_size_MHz": 24.9, "highest_NQR_line_MHz": 13.8}, "La": {"Vzz_1e21_V_per_m2": -5.73, "asymmetry": 0.09, "Vzz_axis": "along a", "isotope": "139La", "quadrupole_coupling_size_MHz": 28.5, "highest_NQR_line_MHz": 6.11}, "H1": {"Vzz_1e21_V_per_m2": 0.142, "asymmetry": 0.36, "isotope": "2H", "quadrupole_coupling_size_MHz": 0.0098, "highest_NQR_line_MHz": 0.0083}, "H2": {"Vzz_1e21_V_per_m2": -0.1, "asymmetry": 0.57, "isotope": "2H", "quadrupole_coupling_size_MHz": 0.0069, "highest_NQR_line_MHz": 0.0062}, "H3": {"Vzz_1e21_V_per_m2": -0.133, "asymmetry": 0.67, "isotope": "2H", "quadrupole_coupling_size_MHz": 0.0092, "highest_NQR_line_MHz": 0.0084}}}, "ground_state": {"method": "r²SCAN", "program": "dft", "energy_above_hull_meV_per_atom": 7, "magnetic_order": "none"}, "notes_on_the_results": {"notes": ["Where the asymmetry is near 1, Vzz's sign and axis say little."]}, "run_times": {"this_property": ["r²SCAN single point with electric field gradients (11 atoms, 243 k-points): 5 s on 4 vCPUs (AMD EPYC)."]}}